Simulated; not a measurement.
{"formula": "CsYHgSe3", "space_group": "Cmcm", "property": "relaxed structure and ground state", "method": {"name": "r²SCAN+D3", "program": "dft", "in_general": "The crystal is relaxed with density functional theory in a plane-wave PAW code, using r²SCAN+D3, with spin. That is r²SCAN, a meta-GGA functional, with the D3(BJ) correction for dispersion forces. DFT starts from a learned potential's guess (PET-MAD or PET-OMat) where that lies near the starting structure, and from the starting structure too where the guess goes far. A few collinear magnetic orders are tried wherever a moment survives, and the relaxation keeps the starting symmetry unless such an order lowers it. All this is at 0 K, for perfectly ordered crystals, without zero-point energy, spin–orbit coupling or a Hubbard U. D3 adds an attraction between pairs of atoms, whose strength goes by their elements and their numbers of neighbours. It is used with Becke–Johnson damping and without its three-body term. D4 has one, but its pair terms differ too, since they depend on charges and have other fitted numbers. In the binding between layers, chains or molecules, that difference outweighed the triples in about half of 38 crystals that we compared. For some elements the pairs' strength can change abruptly with the number of neighbours, which put steps of up to 75 meV per atom in the energies of their measured crystals as we scaled the cells. Such steps turned up with Cr, Mn, Fe, Co, Ni, Ge, Mo, Tc, Ru, Pd, In, Sn, W, Re, Tl and Pb, though seldom with some of them."}, "structure": {"cell": {"a": 4.239, "b": 15.89, "c": 11.051}, "sites": [["Cs", "4c", 0, 0.2566, 0.25], ["Y", "4a", 0, 0, 0], ["Hg", "4c", 0, 0.549, 0.25], ["Se", "4c", 0, 0.9404, 0.25], ["Se", "8f", 0, 0.3782, 0.5401]], "relaxed_in": "r²SCAN+D3", "starting_structure": "a measured one from the Crystallography Open Database", "before_relaxation": {"space_group": "Cmcm", "cell": {"a": 4.223, "b": 15.839, "c": 10.997}, "sites": [["Cs", "4c", 0, 0.2563, 0.25], ["Y", "4a", 0, 0, 0], ["Hg", "4c", 0, 0.5472, 0.25], ["Se", "4c", 0, 0.9399, 0.25], ["Se", "8f", 0, 0.3784, 0.5416]]}}, "values": {"volume_Å3_per_atom": 31.02, "density_g_per_cm3": 5.88, "formation_energy_eV_per_atom": -1.466, "band_gap_eV": 1.88, "least_direct_gap_eV": 1.88, "magnetic_order": "none"}, "measured": ["Measured at 153 K: a = 4.223 Å, b = 15.839 Å and c = 10.997 Å (Mitchell et al., Inorganic Chemistry, 2003; COD 4313795). The relaxed volume is 1.2% larger. In the measured cell, the relaxed fractional coordinates put every atom within 0.03 Å of its measured place."], "notes_on_the_results": {"notes": ["Relaxed CsYHgSe₃: space group Cmcm, 12 atoms in the primitive cell, 31.02 Å³ per atom, 5.88 g/cm³", "Neighbours: Cs has 8 Se (2 at 3.61, 2 at 3.74 and 4 at 3.80 Å). Y has 6 Se (4 at 2.90 and 2 at 2.92 Å) [YSe₆ octahedron, angles 86 to 94°]. Hg has 4 Se (2 at 2.59 and 2 at 2.73 Å) [HgSe₄ tetrahedron, angles 102 to 127°]. Se1 has 2 Hg at 2.73 Å, 2 Y at 2.92 Å and 2 Cs at 3.61 Å. Se2 has 1 Hg at 2.59 Å, 2 Y at 2.90 Å and 3 Cs (1 at 3.74 and 2 at 3.80 Å). The shortest Y–Hg distance is 3.57 Å and Cs–Hg 3.92 Å.", "Formation energy: −1.466 eV per atom, from bcc Cs (space group Im-3m), hcp Y (space group P6_3/mmc, ferromagnetic in r²SCAN+D3, unlike the real metal; the moments lower it by about 40 meV per atom), solid Hg (space group R-3m) and trigonal Se (space group P3_121).", "Magnetism: no moments survive from a start with parallel spins.", "Band gap (r²SCAN+D3): 1.88 eV, direct, at Γ."]}, "run_times": {"this_calculation": ["r²SCAN+D3 single point, 2 runs (12 atoms): 14 s (120 k-points) and 16 s (24 k-points, spin-polarised) on 4 vCPUs (AMD EPYC).", "r²SCAN+D3 relaxation (12 atoms, 24 k-points, 6 steps): 16 s on 4 vCPUs (AMD EPYC).", "r²SCAN+D3 single point with band energies (12 atoms, 24 k-points, bands at 49 k-points): 6 s on 16 vCPUs (AMD EPYC).", "r²SCAN+D3 single point with band energies (12 atoms, 24 k-points, bands at 4 k-points): 8 s on 4 vCPUs (AMD EPYC).", "s-dftd3, D3 dispersion energies at several volumes (12 atoms): 1 s on 4 vCPUs (Intel Xeon).", "Together these used 5.3 vCPU-minutes."]}}